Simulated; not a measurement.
{"formula": "TiSe", "space_group": "P2_1/m", "property": "relaxed structure and formation energy", "method": {"name": "r²SCAN+rVV10", "program": "dft", "known_error": "On layered crystals in our tests, it missed measured formation enthalpies by 0.08 eV per atom and volumes by 1.9% on average. Its competing phases and elements may have used any of our builds. Put on one zero, their energies agreed within 0.13 meV per atom in nine of ten, but about one magnetic run in fifty ended in another state."}, "notes": ["The hull is built from a list of measured and predicted phases of these elements, in the same method. Most of those were relaxed by a learned potential and then loosely by DFT, which in a few left the potential's cell as it was.", "In our tests the cohesive energies of 22 transition metals missed by 0.4 eV per atom on average, and a compound carries its elements' errors in proportion.", "The states at the Fermi level are averaged over about 0.1 eV.", "The formation energy is relative to ω-Ti (lower in r²SCAN+rVV10 than its usual form) and trigonal Se."], "values": {"formation_energy_eV_per_atom": -1.247, "energy_above_hull_meV_per_atom": 73, "cohesive_energy_eV_per_atom": 5.06, "band_gap_eV": 0.0, "states_at_fermi_level_per_eV_per_atom": 0.49, "unenhanced_sommerfeld_coefficient_mJ_per_K2_per_mol_of_atoms": 1.15, "density_g_per_cm3": 5.7, "volume_Å3_per_atom": 18.46, "magnetic_order": "none", "dimensions_of_bonding": 2, "is_polar": false, "nearest_neighbours_Å": {"Ti–Se": 2.59}, "neighbours": {"Ti": "5 Se (2 at 2.59, 2 at 2.60 and 1 at 2.67 Å) and 8 Ti (2 at 2.88, 2 at 2.97 and 4 at 3.39 Å)", "Se": "5 Ti (2 at 2.59, 2 at 2.60 and 1 at 2.67 Å)"}, "lowest_mixture_of_other_formulas": [{"formula": "Ti5Se4", "space_group": "I4/m", "share_of_atoms": 0.562, "formation_energy_eV_per_atom": -1.199, "structure_is_from": "the Materials Project"}, {"formula": "Ti3Se4", "space_group": "P6_3/m", "share_of_atoms": 0.438, "formation_energy_eV_per_atom": -1.373, "structure_is_from": "the Materials Project"}], "energy_above_that_mixture_meV_per_atom": 28}, "measured": ["Measured on TiSe (phase not stated): formation enthalpy -222 kJ/mol (298.15 K, provisional value, uncertainty 42 kJ/mol, phase homogeneity range uncertain, calorimetry).", "Measured on TiSe (phase not stated): formation enthalpy -222 kJ/mol, or -1.15 eV/atom (298.15 K, provisional value, uncertainty 42 kJ/mol, phase homogeneity range uncertain, calorimetry).", "Measured on TiSe (P63/mmc): volume 17.06 Å³/atom (diffraction)."], "structure": {"cell": {"a": 3.392, "b": 3.387, "c": 6.427, "beta": 90.53}, "sites": [["Ti", "2e", 0.2416, 0.25, 0.1303], ["Se", "2e", 0.2537, 0.25, 0.7157]], "relaxed_in": "r²SCAN+rVV10", "before_relaxation": {"source": "a calculated one from the Alexandria database", "space_group": "P2_1/m", "cell": {"a": 3.411, "b": 3.406, "c": 6.89, "beta": 90.51}, "sites": [["Ti", "2e", 0.2374, 0.25, 0.12], ["Se", "2e", 0.257, 0.25, 0.7328]]}}, "notes_on_the_results": {"notes": ["DFT reaches this structure both by itself and after a learned potential has taken the relaxation's first steps. No distortion of lower symmetry was looked for, except any that an order of spins or orbitals brings, so the crystal may be unstable against one.", "Through its 5 Se, Ti shares edges with 8 Ti, and corners with 4 Ti (Ti–Se–Ti 135°).", "The strongest bonds, judged by their lengths, form layers, and the shortest contact between those is Se–Se at 3.66 Å.", "The crystal lies 73 meV per atom above another structure of this formula, one built by analogy with a form of TiS, in space group P-6m2. That structure has a formation energy of −1.320 eV per atom and 16.9 Å³ per atom, and is listed with 2 atoms in its primitive cell. On its own mesh of k-points, that structure's gap is zero in r²SCAN+rVV10.", "Another structure of this formula, a measured one (COD 1538229) in space group Pnma, lies 54 meV per atom below the crystal.", "No lower state came from starting with parallel or opposed spins."]}, "run_times": {"relaxation_and_ground_state": ["The learned potential PET-MAD, first guess at the structure, which DFT may not use (4 atoms): 10 s on 4 vCPUs (Intel Xeon).", "r²SCAN+rVV10 single point, 8 runs (4 atoms): from 7 s (120 k-points, spin-polarised) to 17 s (448 k-points, spin-polarised, light settings) on 4 vCPUs (AMD EPYC), summing to 84 s.", "r²SCAN+rVV10 single point, 4 runs (8 atoms, spin-polarised, light settings): from 6 s to 10 s (both of those: 216 k-points) on 16 vCPUs (AMD EPYC), summing to 31 s.", "r²SCAN+rVV10 relaxation, 6 runs (4 atoms): from 7 s (192 k-points, spin-polarised, 3 steps) to 30 s (2,744 k-points, 7 steps) on 16 vCPUs (AMD EPYC), summing to 88 s.", "r²SCAN+rVV10 single point with band energies (4 atoms, 576 k-points, bands at 738 k-points): 8 s on 16 vCPUs (AMD EPYC).", "Together these used 40 vCPU-minutes."]}}